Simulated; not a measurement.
{"material": "amorphous SiO₂/largely crystalline HfO₂ with an oxide layer of 75% Li and 25% Th", "family": "dipole layers between amorphous silica and largely crystalline hafnia", "design": {"dopant": "Th", "codopant": "Li", "share": 75}, "added_cations_1e14_per_cm2": {"Li": 5.44, "Th": 1.81}, "method": "Learned potentials made this structure. NEP89 quenched the two films, and PET-MAD relaxed them, and then, with every mass set to 25 u, melted the middle of the stack at 5000 K, held it at 3200 K for 4.5 ps, cooled it to 1400 K in 9 ps and then to 100 K, and relaxed it. r²SCAN at 500 eV (PAW, Γ point, dipole correction) then relaxed it for up to 12 steps, towards 0.12 eV/Å. Atoms tagged 0 stayed where the potentials put them, and those tagged 2 moved as one body. The undoped stacks' and crystalline oxides' values were calculated beforehand in the DFT code, with the same PAW files. A threshold shift is the vacuum step of a blank, which is the same stack with a layer of HfO₂, less this stack's.", "check_against_measurements": "This method missed its check: for six elements, differences between mean shifts were 0.32 V off, where 0.25 was allowed and predicting no change gives 0.44. That supports a large change's direction, and not its size. The other quantities are unchecked. No measured shift was compared for Li. No measured shift was compared for Th.", "limits": "There is no silicon channel, gate metal or fixed charge, and the layer was put at the interface by hand. The potentials have no explicit long-range electrostatics. PET-MAD's energies favour large dipoles more than r²SCAN's do, so it probably exaggerates differences between layers. The slab's free faces can set its gap. The melt's height is fixed by an assumed volume for each oxide, which the added thickness mostly repeats.", "note": "This is one small glass. Its step scatters from glass to glass by 0.6 to 1.2 V, depending on the layer, so only the mean of many is a prediction. A state's shares are as the DFT code divides it among the atoms, and another division would give other shares.", "zero_of_the_shifts": "The blank only adds HfO₂ to HfO₂, which should shift nothing, yet its vacuum step lies 0.26 ± 0.05 V from that of the stack with no layer, for an unknown cause. So the zero of these shifts is unsure by about that much, and those from the blank were mostly more negative than the measured ones.", "threshold_shift_of_all_cells_V": {"mean": -0.895, "standard_error": 0.072, "cells": 128, "mean_from_the_stack_with_no_layer": -0.631}, "r2SCAN": {"vacuum_step_hafnia_less_silica_eV": -0.956, "slab_gap_eV": 4.456, "highest_filled_state_shares": {"Si": 0.0, "O": 0.95, "Hf": 0.05, "Th": 0.0, "Li": 0.0}, "lowest_empty_state_shares": {"Si": 0.02, "O": 0.51, "Hf": 0.37, "Th": 0.08, "Li": 0.03}, "threshold_shift_V": -0.524, "largest_force_left_eV_per_angstrom": 0.05, "dopants": {"Li": {"effective_coordination_number": 3.51, "oxygen_bond_angstrom": 1.999, "share_of_its_oxygens_on_Si": 0.37, "share_of_its_oxygens_on_Hf": 0.63}, "Th": {"effective_coordination_number": 4.94, "oxygen_bond_angstrom": 2.288, "share_of_its_oxygens_on_Si": 0.6, "share_of_its_oxygens_on_Hf": 0.3}}, "Si_O_Si_bridges": 42, "oxygens_on_one_Si": 12, "O_O_bonds": 0}, "structure_from_the_learned_potentials": {"cell_angstrom": [10.5, 10.5, 28.0], "elements": "Si O Si O O O O O O Si O O Si O O O Si O O O Si O O O Si O O O O O Si O Si Si Si Si Si Si O O O O O Si Si O O O Si O O Si O Si Si O O Si O Si O O O O Si O O O O O Si O O Hf O O O O O O O O Hf Hf O Hf O O Hf O O O O O O O O O Hf Hf Hf Hf Hf Hf Hf O Hf O O O O O Hf Hf Hf Hf O O O Hf O O O Hf O O O Hf O O O O O Hf Hf O O O O Hf O Hf O O Th O Li Li Li O O O Th O O Li O Li Li", "tags": "001010011000010001111111000001010000111000110110110101100110010001101110211221221112112121212112221212111221111211212211222211222212122112121221111111111111111", "positions_angstrom": [[4.132, 8.754, 5.898], [2.688, 8.373, 5.196], [10.138, 7.837, 13.134], [7.721, 10.191, 6.259], [8.94, 7.196, 12.302], [3.812, 10.216, 6.506], [1.936, 1.716, 6.017], [5.025, 4.449, 10.756], [2.111, 1.303, 13.071], [5.612, 3.394, 6.61], [0.353, 2.418, 8.106], [10.269, 0.332, 6.612], [8.254, 7.881, 8.434], [9.35, 2.979, 10.296], [8.756, 3.938, 7.869], [3.432, 5.638, 8.316], [9.342, 2.672, 8.7], [10.464, 6.65, 16.951], [3.465, 8.159, 11.831], [6.105, 1.192, 13.11], [3.958, 9.037, 10.512], [6.882, 2.657, 10.397], [6.857, 2.575, 15.274], [1.823, 6.496, 10.324], [0.407, 1.832, 6.568], [3.043, 1.366, 8.286], [9.001, 9.326, 8.416], [4.945, 4.82, 6.187], [0.233, 7.231, 5.518], [1.021, 7.912, 12.311], [9.237, 6.753, 5.956], [3.676, 8.014, 9.322], [8.638, 3.799, 6.242], [2.546, 6.866, 8.941], [3.883, 5.871, 6.761], [1.753, 7.31, 6.044], [2.274, 7.011, 11.829], [7.295, 2.001, 13.835], [2.927, 10.306, 10.434], [9.83, 2.774, 5.741], [2.514, 5.866, 5.866], [5.71, 3.415, 8.214], [5.917, 5.303, 14.849], [10.248, 5.848, 15.513], [7.04, 8.724, 6.04], [4.477, 1.969, 10.241], [1.041, 4.796, 15.481], [8.46, 1.379, 8.222], [5.446, 3.226, 9.824], [9.857, 9.371, 13.589], [4.424, 7.41, 6.786], [7.741, 6.651, 11.345], [5.634, 8.903, 5.236], [8.062, 3.48, 11.184], [9.162, 0.094, 12.737], [9.16, 6.843, 7.579], [8.917, 5.226, 5.528], [3.033, 1.323, 9.876], [7.913, 7.386, 9.91], [3.354, 1.25, 6.718], [6.888, 8.104, 7.562], [2.814, 5.848, 12.767], [7.098, 3.296, 5.945], [4.581, 2.198, 6.206], [8.854, 0.055, 7.372], [1.782, 2.094, 10.543], [8.645, 1.03, 14.008], [1.863, 7.658, 7.663], [7.953, 5.07, 11.062], [5.407, 9.588, 10.847], [1.046, 1.876, 11.98], [8.114, 7.74, 5.294], [9.238, 1.499, 22.749], [6.83, 1.669, 17.414], [8.329, 3.154, 17.15], [6.429, 1.496, 22.8], [9.239, 5.001, 22.747], [8.067, 8.542, 18.995], [1.499, 3.247, 20.988], [3.994, 8.497, 22.75], [6.533, 8.545, 15.171], [0.287, 4.703, 18.573], [1.586, 8.468, 17.632], [0.033, 10.246, 22.376], [10.289, 0.843, 11.85], [4.32, 10.19, 18.636], [3.989, 1.504, 22.745], [3.127, 4.9, 19.065], [7.866, 1.498, 21.277], [5.286, 8.457, 18.324], [4.03, 6.746, 20.791], [0.942, 1.815, 15.56], [9.245, 8.499, 22.75], [5.607, 0.051, 16.9], [4.152, 9.952, 13.889], [3.986, 5.001, 22.751], [6.428, 4.997, 22.801], [4.024, 3.254, 20.791], [4.155, 3.133, 18.675], [5.283, 6.748, 22.376], [7.126, 4.748, 16.269], [2.618, 4.999, 21.275], [9.407, 3.266, 18.767], [9.108, 6.745, 18.613], [1.867, 5.064, 17.472], [6.749, 3.248, 20.987], [0.036, 6.748, 22.372], [3.683, 3.338, 13.944], [8.099, 1.469, 19.131], [0.364, 10.086, 17.051], [0.633, 3.275, 12.703], [9.275, 3.246, 20.793], [1.758, 3.134, 14.326], [1.646, 1.278, 17.328], [7.866, 4.998, 21.276], [6.822, 8.723, 17.099], [9.278, 10.246, 20.792], [1.179, 4.998, 22.798], [8.226, 4.99, 19.191], [9.459, 10.222, 18.634], [1.179, 1.497, 22.804], [6.435, 8.499, 22.802], [6.752, 10.247, 20.984], [5.278, 3.248, 22.374], [7.845, 3.154, 12.76], [8.159, 10.398, 17.073], [6.754, 6.749, 20.99], [5.286, 10.246, 22.375], [1.502, 10.248, 20.988], [4.029, 10.244, 20.793], [0.036, 8.365, 18.887], [9.279, 6.749, 20.79], [5.408, 1.482, 18.903], [2.621, 8.499, 21.276], [2.615, 1.498, 21.277], [2.88, 1.454, 19.066], [2.722, 3.18, 17.112], [1.505, 6.75, 20.982], [2.638, 6.853, 17.136], [0.029, 3.246, 22.376], [2.912, 10.144, 17.064], [7.87, 8.498, 21.278], [1.185, 8.496, 22.799], [2.779, 8.707, 19.178], [5.994, 9.178, 13.146], [5.751, 3.628, 17.518], [6.538, 0.683, 10.947], [4.259, 10.049, 15.68], [2.526, 9.909, 13.025], [7.911, 10.081, 11.916], [7.556, 6.662, 17.196], [8.878, 5.089, 15.328], [4.887, 4.963, 12.968], [6.345, 6.894, 12.126], [0.119, 1.584, 18.592], [9.827, 0.445, 15.529], [10.495, 7.008, 14.443], [4.164, 1.394, 13.433], [4.05, 7.042, 18.873]]}, "structure_after_r2SCAN": {"cell_angstrom": [10.5, 10.5, 28.0], "elements": "Si O Si O O O O O O Si O O Si O O O Si O O O Si O O O Si O O O O O Si O Si Si Si Si Si Si O O O O O Si Si O O O Si O O Si O Si Si O O Si O Si O O O O Si O O O O O Si O O Hf O O O O O O O O Hf Hf O Hf O O Hf O O O O O O O O O Hf Hf Hf Hf Hf Hf Hf O Hf O O O O O Hf Hf Hf Hf O O O Hf O O O Hf O O O Hf O O O O O Hf Hf O O O O Hf O Hf O O Th O Li Li Li O O O Th O O Li O Li Li", "tags": "001010011000010001111111000001010000111000110110110101100110010001101110211221221112112121212112221212111221111211212211222211222212122112121221111111111111111", "positions_angstrom": [[4.132, 8.754, 5.898], [2.688, 8.373, 5.196], [10.279, 7.828, 13.076], [7.721, 10.191, 6.259], [9.12, 7.166, 12.2], [3.812, 10.216, 6.506], [1.936, 1.716, 6.017], [5.098, 4.475, 10.752], [2.23, 1.285, 13.002], [5.612, 3.394, 6.61], [0.353, 2.418, 8.106], [10.269, 0.332, 6.612], [8.254, 7.881, 8.434], [9.393, 2.946, 10.298], [8.756, 3.938, 7.869], [3.432, 5.638, 8.316], [9.342, 2.672, 8.7], [10.627, 6.611, 16.842], [3.623, 8.113, 11.781], [6.222, 1.164, 13.036], [4.048, 9.026, 10.46], [6.929, 2.667, 10.382], [6.979, 2.48, 15.244], [1.87, 6.497, 10.346], [0.407, 1.832, 6.568], [3.043, 1.366, 8.286], [9.001, 9.326, 8.416], [4.945, 4.82, 6.187], [0.233, 7.231, 5.518], [1.177, 8.018, 12.288], [9.237, 6.753, 5.956], [3.683, 8.023, 9.277], [8.638, 3.799, 6.242], [2.546, 6.866, 8.941], [3.883, 5.871, 6.761], [1.753, 7.31, 6.044], [2.379, 7.027, 11.83], [7.397, 1.966, 13.785], [3.017, 10.302, 10.451], [9.83, 2.774, 5.741], [2.514, 5.866, 5.866], [5.71, 3.415, 8.214], [6.07, 5.203, 14.845], [10.418, 5.792, 15.421], [7.04, 8.724, 6.04], [4.524, 1.978, 10.23], [1.211, 4.747, 15.399], [8.46, 1.379, 8.222], [5.488, 3.237, 9.827], [9.907, 9.326, 13.575], [4.424, 7.41, 6.786], [7.856, 6.631, 11.332], [5.634, 8.903, 5.236], [8.114, 3.475, 11.171], [9.261, 0.051, 12.685], [9.16, 6.843, 7.579], [8.917, 5.226, 5.528], [3.087, 1.318, 9.873], [7.919, 7.382, 9.904], [3.354, 1.25, 6.718], [6.888, 8.104, 7.562], [2.872, 5.87, 12.798], [7.098, 3.296, 5.945], [4.581, 2.198, 6.206], [8.854, 0.055, 7.372], [1.83, 2.095, 10.506], [8.756, 1.015, 13.929], [1.863, 7.658, 7.663], [8.053, 5.061, 11.018], [5.51, 9.566, 10.742], [1.126, 1.845, 11.948], [8.114, 7.74, 5.294], [9.476, 1.427, 22.648], [7.029, 1.612, 17.328], [8.541, 3.085, 17.045], [6.667, 1.425, 22.698], [9.477, 4.929, 22.646], [8.289, 8.487, 18.899], [1.737, 3.176, 20.886], [4.232, 8.426, 22.649], [6.63, 8.484, 15.089], [0.496, 4.639, 18.444], [1.805, 8.406, 17.534], [0.271, 10.174, 22.275], [10.406, 0.773, 11.807], [4.531, 10.127, 18.537], [4.227, 1.432, 22.644], [3.331, 4.83, 18.973], [8.104, 1.427, 21.175], [5.507, 8.397, 18.24], [4.268, 6.675, 20.689], [1.096, 1.773, 15.496], [9.483, 8.428, 22.648], [5.808, -0.004, 16.822], [4.265, 9.935, 13.821], [4.224, 4.93, 22.65], [6.666, 4.925, 22.699], [4.262, 3.183, 20.689], [4.363, 3.064, 18.584], [5.521, 6.676, 22.275], [7.324, 4.708, 16.243], [2.856, 4.927, 21.173], [9.62, 3.199, 18.662], [9.322, 6.69, 18.515], [2.09, 4.986, 17.373], [6.987, 3.176, 20.885], [0.274, 6.676, 22.27], [3.818, 3.32, 13.873], [8.32, 1.405, 19.032], [0.571, 10.02, 16.962], [0.7, 3.233, 12.681], [9.513, 3.175, 20.691], [1.894, 3.094, 14.259], [1.851, 1.204, 17.23], [8.104, 4.927, 21.174], [7.024, 8.668, 16.993], [9.516, 10.175, 20.691], [1.417, 4.927, 22.696], [8.438, 4.923, 19.077], [9.672, 10.154, 18.53], [1.417, 1.425, 22.702], [6.673, 8.428, 22.7], [6.99, 10.175, 20.883], [5.516, 3.177, 22.273], [7.904, 3.168, 12.748], [8.373, 10.336, 16.96], [6.992, 6.678, 20.888], [5.524, 10.175, 22.273], [1.74, 10.177, 20.886], [4.267, 10.173, 20.692], [0.262, 8.3, 18.797], [9.517, 6.678, 20.688], [5.617, 1.419, 18.822], [2.859, 8.428, 21.175], [2.853, 1.427, 21.176], [3.091, 1.381, 18.964], [2.933, 3.111, 17.006], [1.743, 6.678, 20.881], [2.834, 6.78, 17.024], [0.267, 3.175, 22.275], [3.118, 10.068, 16.961], [8.108, 8.427, 21.176], [1.423, 8.425, 22.698], [3.005, 8.633, 19.075], [6.099, 9.177, 13.051], [5.969, 3.583, 17.482], [6.638, 0.662, 10.866], [4.467, 9.912, 15.609], [2.652, 9.917, 12.931], [8.02, 10.052, 11.84], [7.755, 6.618, 17.112], [9.046, 5.032, 15.242], [4.984, 5.003, 12.974], [6.491, 6.865, 12.163], [0.334, 1.52, 18.494], [9.961, 0.418, 15.486], [10.664, 6.934, 14.328], [4.304, 1.375, 13.403], [4.274, 6.98, 18.769]]}, "run_times": ["melt and quench of 2 cells with the learned potential PET-MAD, 64 runs (159 atoms): 2,558 to 6,768 s each on 4 vCPUs (AMD EPYC, Intel Xeon).", "r²SCAN relaxation, 128 runs (159 atoms): 116 to 1,027 s each on 16 vCPUs (AMD EPYC, Intel Xeon).", "HSE06 single point, 4 runs (159 atoms): 545 to 753 s each on 16 vCPUs (Intel Xeon)."]}